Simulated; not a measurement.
{"formula": "Cu3Au", "space_group": "Pm-3m", "property": "the elastic constants, and the bulk, shear and Young's moduli", "method": {"name": "small strains, starting from the crystal as relaxed in r²SCAN+D4", "program": "our DFT code", "run_in": "r²SCAN+D4", "as_run": ["Our DFT code strained the relaxed crystal, in r²SCAN+D4."], "in_general": "The cell is strained slightly along each independent direction, its atoms are relaxed, and the elastic constants are read from the stresses, in the ground state's own method and magnetic order. The moduli are Hill's means for a dense polycrystal at 0 K. They say how a perfect crystal gives at first, and nothing of when it yields or breaks. Our DFT code, VASP or ABINIT gives the forces and stresses, and our own scripts fit the constants to them. Outside our DFT code they also relax the atoms, and they correct VASP's stress for its cutoff.", "caveats": ["It also exists as a random alloy. This is the ordered form, which has the same cubic axes."]}, "notes": ["Our DFT code strained the relaxed crystal, in r²SCAN+D4."], "structure": {"cell": {"a": 3.719}, "sites": [["Cu", "3c", 0, 0.5, 0.5], ["Au", "1a", 0, 0, 0]], "relaxed_in": "r²SCAN+D4", "starting_structure": "a measured one from the Crystallography Open Database"}, "values": {"bulk_modulus_in_GPa": 168, "shear_modulus_in_GPa": 54, "Young's_modulus_in_GPa": 147}, "notes_on_the_results": {"notes": ["Elastic constants in GPa (atoms relaxed under strains of about 2%): C₁₁ = 210, C₁₂ = 148, C₄₄ = 78.7.", "A polycrystal, by Hill's mean: bulk modulus 168 GPa, shear modulus 54.4 GPa, Young's modulus 147 GPa, Poisson's ratio 0.35.", "A scan of these strained cells with the program dftd4 found no sharp step in D4."]}, "run_times": {"this_calculation": ["Our DFT code, r²SCAN+D4 relaxation in a fixed cell for the elastic constants, 3 runs (4 atoms, 20×20×20 k-mesh, 1 step): 7 to 34 s each on 16 vCPUs, summing to 71 s.", "dftd4, D4 dispersion coefficients under strain (4 atoms): 1 s on 4 vCPUs (Intel Xeon).", "Together these used 19 vCPU-minutes."]}}